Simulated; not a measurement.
{"formula": "KNpSnBr6", "space_group": "P-31c", "property": "band gap", "method": {"name": "HSE06, without phonons or spin–orbit coupling", "program": "dft", "known_error": "We have no test on such magnets, and in our tests on four magnetic dioxides of actinides HSE06 missed the measured gap by 0.3 eV on average."}, "notes": ["Spin–orbit coupling, which is left out, splits a partly filled f shell, and may change this gap markedly.", "The remaining notes are on the crystal's structure and ground state.", "A partly filled 5f shell has several states in r²SCAN, and a calculation can end in one that is up to 0.1 eV per atom above the lowest, with another gap and another ranking of the magnetic orders.", "The ground state's moments on neptunium are the spins alone, without the orbital moments that spin–orbit coupling brings. The real moments on neptunium, and their order, may be quite different, or they may vanish.", "r²SCAN puts the filled 5f levels of neptunium too high and the empty ones too low, so the real gap may be much wider than r²SCAN's, as it was by 1.5 to 2 eV in our tests of three dioxides.", "r²SCAN+rVV10 can choose the wrong magnetic order, or give one to a crystal that really has none."], "caution": "Some of these results are doubtful; see the notes after them.", "structure": {"cell": {"a": 7.555, "c": 13.572}, "sites": [["K", "2b", 0, 0, 0], ["Np", "2c", "1/3", "2/3", 0.25], ["Sn", "2d", "2/3", "1/3", 0.25], ["Br", "12i", 0.0076, 0.3685, 0.1266]], "relaxed_in": "r²SCAN+rVV10", "starting_structure": "a calculated one from the Alexandria database"}, "values": {"band_gap_eV": 3.73, "gap_type": "direct", "valence_top_at": "Γ", "conduction_bottom_at": "Γ", "least_direct_gap_eV": 3.73, "band_gap_with_spin_orbit_eV": null}, "ground_state": {"method": "r²SCAN+rVV10", "program": "dft", "energy_above_hull_meV_per_atom": 62, "band_gap_eV": 1.9, "band_gap_with_spin_orbit_eV": 1.86, "magnetic_order": "ferromagnetic", "kind_of_order_is_decided_in_this_method": false}, "notes_on_the_results": {"notes": ["Both edges belong to the majority spin.", "HSE06's state is the lower of two that were found with the d or f orbitals filled differently, by 9 meV per atom.", "HSE06 with spin–orbit coupling isn't set up here for magnets. The change that the coupling makes in r²SCAN+rVV10 would leave a gap of 3.69 eV, but what it does to this partly filled shell there needn't hold in HSE06.", "The remaining notes are on the crystal's structure and ground state.", "The magnetic order is undecided, since the lowest states are too close to rank with confidence. The spins lie 7.6 Å or more apart and hardly couple, so they would be paramagnetic at all but the lowest temperatures."]}, "run_times": {"this_property": ["HSE06 single point with band energies (18 atoms, 12 k-points, bands at 2 k-points, spin-polarised): 9.7 min on 16 vCPUs (Intel Xeon).", "HSE06 single point with band energies (18 atoms, 12 k-points, bands at 2 k-points, spin-polarised): 3.8 min on 32 vCPUs (Intel Xeon).", "PBEsol+U single point, 3 runs (18 atoms, 2×2×2 k-mesh, spin-polarised): 24 s to 1.9 min each on 4 vCPUs (Intel Xeon), summing to 2.9 min.", "PBEsol+U search for the lowest filling of the orbitals (18 atoms, 2×2×2 k-mesh, spin-polarised, light settings): 2.9 min on 4 vCPUs (Intel Xeon).", "Together these used 5.0 vCPU-hours."]}}